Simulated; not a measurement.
{"formula": "CeCdV2O8", "space_group": "I-4m2", "property": "Bader charges", "method": {"name": "r²SCAN, with Bader's analysis of the density", "program": "our DFT code", "known_error": "In our tests on over 100 crystals, our DFT code's and VASP's mean charges of an element differed by 0.01 e in the median, and by about 0.3 e at most, in perchlorates, where our DFT code's match a calculation with all the electrons."}, "notes": ["A Bader charge is not an oxidation state: in a salt it's usually smaller, and in an alloy it also counts how the atoms share the space.", "Our own script averages the atoms' charges, and gives any maximum of the density on a bond between two like atoms of a non-metal or metalloid to those atoms.", "The remaining notes are on the crystal's structure and ground state.", "The gap in r²SCAN is typically 20 to 30% too narrow, by our tests."], "values": {"mean_charges_e": {"Ce": 2.49, "Cd": 1.47, "V": 2.26, "O": -1.06}, "mean_basin_volumes_Å3": {"Ce": 14.9, "Cd": 13.6, "V": 7.5, "O": 14.8}}, "structure": {"cell": {"a": 7.124, "c": 6.382}, "sites": [["Ce", "2a", 0, 0, 0], ["Cd", "2c", 0, 0.5, 0.25], ["V", "2b", 0, 0, 0.5], ["V", "2d", 0, 0.5, 0.75], ["O", "8i", 0.1823, 0, 0.6748], ["O", "8i", 0.3103, 0, 0.0869]], "relaxed_in": "r²SCAN", "starting_structure": "a calculated one, made by putting other elements into a structure from the Materials Project or the Crystallography Open Database and relaxing it with the learned potential PET-OMat"}, "ground_state": {"method": "r²SCAN", "program": "our DFT code", "energy_above_hull_meV_per_atom": 0, "magnetic_order": "none"}, "run_times": {"this_property": ["Our DFT code, r²SCAN single point with Bader charges (12 atoms, 256 k-points): 23 s on 4 vCPUs (Intel Xeon)."]}}